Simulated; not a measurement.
{"formula": "Nb2Ru3Pt3", "space_group": "Pmmm", "property": "electric field gradients and quadrupole couplings", "method": {"name": "r²SCAN", "program": "dft", "known_error": "These runs use's own PAW data, which differ from the ground state's."}, "notes": ["The gradients are for atoms at rest. Vzz is the tensor's principal value of largest size. A coupling is the size of eQVzz/h, for the isotope's tabulated quadrupole moment Q (Stone, IAEA, INDC(NDS)-0833, 2021). A site's number counts its element's sites in the structure's order.", "Spin–orbit coupling is left out, which can move the gradients at and beside Pt. In our tests it moved some heavy elements' by next to nothing, and Bi's in Bi₂Se₃ by over half."], "caution": "Some of these results are doubtful; see the notes after them.", "values": {"sites": {"Nb": {"Vzz_1e21_V_per_m2": null}, "Ru1": {"Vzz_1e21_V_per_m2": -2.83, "asymmetry": 0.17, "isotope": "101Ru", "quadrupole_coupling_size_MHz": 31.5, "highest_NQR_line_MHz": 9.4}, "Ru2": {"Vzz_1e21_V_per_m2": -2.93, "asymmetry": 0.02, "isotope": "101Ru", "quadrupole_coupling_size_MHz": 32.6, "highest_NQR_line_MHz": 9.78}, "Ru3": {"Vzz_1e21_V_per_m2": -1.97, "asymmetry": 0.35, "isotope": "101Ru", "quadrupole_coupling_size_MHz": 21.9, "highest_NQR_line_MHz": 6.43}, "Pt1": {"Vzz_1e21_V_per_m2": 8.36, "asymmetry": 0.2, "Vzz_axis": "along c"}, "Pt2": {"Vzz_1e21_V_per_m2": 4.41, "asymmetry": 0.26, "Vzz_axis": "along a"}}}, "structure": {"cell": {"a": 3.904, "b": 3.987, "c": 7.674}, "sites": [["Nb", "2q", 0, 0, 0.2426], ["Ru", "1b", 0.5, 0, 0], ["Ru", "1d", 0.5, 0, 0.5], ["Ru", "1e", 0, 0.5, 0], ["Pt", "1g", 0, 0.5, 0.5], ["Pt", "2t", 0.5, 0.5, 0.249]], "relaxed_in": "r²SCAN", "starting_structure": "a calculated one from the Alexandria database"}, "ground_state": {"method": "r²SCAN", "program": "dft", "energy_above_hull_meV_per_atom": 0, "magnetic_order": "none"}, "notes_on_the_results": {"notes": ["In 10²¹ V/m², Vzz comes out as +0.15 (asymmetry 0.47) at Nb. That isn't given as a value, since it changes much with the k-points.", "By Löwdin's projections in the DFT code, Pt1's d orbitals hold 8.83 electrons, and dxy + dx²−y² − (dxz + dyz)/2 − dz² is +0.02, with z along the axis of Vzz; Pt2's d orbitals hold 8.79 electrons, and dxy + dx²−y² − (dxz + dyz)/2 − dz² is 0.00, with z along the axis of Vzz. These counts move charge from anions to cations, so they compare only between sites with like neighbours, and to about 0.03 electron. A positive imbalance makes Vzz more positive, but uneven p orbitals, which aren't counted, often outweigh it.", "The gradient at Pt1 and Pt2 is what is left of large parts that cancel.", "At Ru1, Ru2 and Ru3, a coarser mesh of k-points may change the gradient by up to a quarter, or by 0.04 × 10²¹ V/m² where it is small.", "We haven't compared a gradient at Pt1 and Pt2 with measurement, so the known error doesn't cover it."]}, "run_times": {"this_property": ["r²SCAN single point with electric field gradients (8 atoms, 3,328 k-points): 3.0 min on 4 vCPUs (Intel Xeon).", "r²SCAN single point with electric field gradients on a coarser k-mesh as a check (8 atoms, 1,568 k-points): 50 s on 4 vCPUs (Intel Xeon).", "r²SCAN single point (8 atoms, 800 k-points): 43 s on 4 vCPUs (AMD EPYC).", "Together these used 18 vCPU-minutes."]}}